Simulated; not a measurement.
{"formula": "CaCrO4", "space_group": "I4_1/amd", "property": "point defect", "of": {"defect": "La on Ca's site"}, "method": {"name": "r²SCAN supercell at one k-point, searched from several starting structures in PBEsol, corrected for its size, and set against HSE06's band edges", "program": "VASP 6.6.1, with our DFT code for the band edges and the permittivity, and pydefect 0.10.1 for the correction"}, "notes": ["Charges from +1 to −1 were calculated, in a supercell of 48 atoms whose images lie 9.6 Å apart. There, at one mean-value k-point, away from Γ, VASP relaxed ten defect structures with PBEsol, and then, with r²SCAN, the best at each charge that the defect held. A relaxation stops, often at its first step in the second functional, once it is predicted to gain under 4 meV more in the first or 8 meV in the second, and that gain is counted. One that runs out of steps may have up to 50 meV left. The size correction (after Kumagai and Oba) uses a static permittivity of 7.0 to 9.9 by axis.", "Only the nearest neighbours are listed, so longer bonds may be left out. In such a compound of Cr, HSE06's gap may be too wide as well as too narrow, and the levels' depths err with it. The edges' error also passes into the formation energies of charged states, and of those with a shallow or localised carrier.", "The remaining notes are on the crystal's structure and ground state.", "In a chromate or an alkali metal's vanadate, the gap in r²SCAN can be too wide, as four were by 15 to 23% in our tests."], "caution": "Some of these results are doubtful; see the notes after them.", "values": {"host_band_gap_eV": 3.69, "stable_charges": [1, 0], "further_charges_may_be_stable": true, "transition_levels": [{"charges": "+1/0", "above_valence_band_eV": 2.63, "below_conduction_band_eV": 1.07, "kind": "electron localised at the defect"}], "formation_energy_with_fermi_level_at_valence_band_top_eV": {"+1": -2.88, "0": -0.25}, "formation_energy_with_fermi_level_in_mid_gap_eV": -1.03, "growth_for_these_energies": {"favours_the_defect": "most", "chemical_potentials_from_elements_at_0_K_eV": {"La": -8.1, "Ca": -6.26}, "in_equilibrium_with": ["O₂ gas at 1000 K and 1 bar", "solid LaCrO₃ from the Materials Project"]}, "unpaired_electrons": {"+1": 0, "0": 1}, "capture_of_a_carrier": {"charge_before": 0, "captures": "hole", "zero_phonon_line_eV": 2.63, "relaxation_energy_eV": 0.77, "mean_phonon_energy_meV": 84, "huang_rhys_factor": 9.1, "classical_barrier_to_nonradiative_capture_eV": 1.12, "emission_peak_if_radiative_eV": 1.86, "emission_width_at_300_K_eV": 0.62}}, "structure": {"origin_choice": 2, "cell": {"a": 7.23, "c": 6.254}, "sites": [["Ca", "4a", 0, 0.75, 0.125], ["Cr", "4b", 0, 0.25, 0.375], ["O", "16h", 0, 0.0702, 0.2154]], "relaxed_in": "r²SCAN", "starting_structure": "a measured one from the Crystallography Open Database"}, "ground_state": {"method": "r²SCAN", "program": "our DFT code", "energy_above_hull_meV_per_atom": 0, "magnetic_order": "none"}, "notes_on_the_results": {"notes": ["Its formation energy is below zero at every Fermi level, so either the crystal takes up this defect in bulk, or a competing phase that would limit it isn't listed.", "Aligned by the mean electrostatic potential, HSE06's valence-band top lies 0.67 eV below r²SCAN's, and its conduction-band bottom 0.45 eV above r²SCAN's, whose gap is 2.58 eV with the supercell's settings. Unless it is said below, a deep level stays put while those edges move, so its depth changes by that edge's shift.", "At the level (+1/0) the electron is localised on a single Cr (one with 4 O neighbours). Its energy is taken from the orbital that it fills, in the distorted cell with that orbital empty, since r²SCAN would spread it out, and moves with the conduction-band bottom from r²SCAN to HSE06. It isn't known whether the defect can turn negative, since no starting structure put a second electron into the first one's distortion.", "At a charge of +1, it has 8 O at 2.42 to 2.51 Å, where Ca had 8 O at 2.38 to 2.49 Å. At a charge of 0 the defect has the localised electron. 67% of its orbital is on one Cr, with 27% in all on four O nearby. The Cr's 4 bonds to O, of 1.64 Å, lengthen by 0.05 Å.", "At a charge of 0 the defect can capture a hole from the valence-band top, which frees 2.63 eV. The atoms then move, by 1.2 amu^½ Å in mass-weighted distance, and give 0.77 eV to phonons, so the emission peaks at 1.86 eV. Of that relaxation, 0.32 eV is the correction for the cell's size, mostly for the ions' polarisation beyond it. The motion and its forces are only those within the cell. By the forces that set off that motion, the phonons' mean energy is 84 meV, and so the Huang–Rhys factor is 9.1. That makes the band 0.60 eV wide at half its height in the cold, and 0.62 eV at 300 K. The two states' parabolas cross 1.1 eV up, which is the classical barrier to capture without light. Any error in HSE06's gap passes into these energies. Stiff modes rule the phonons' mean energy, so the Huang–Rhys factor is a lower bound. The hole is taken from its band's edge, though by this method it first traps itself in this crystal, by 0.40 eV, which would lower the zero-phonon line by as much. In our tests in GaN, this method's emission peaks were 0.15 to 0.9 eV too low.", "Where La has a partly filled d or f shell, its levels are less sure, since r²SCAN misplaces such a shell. At a charge of −1 the extra electrons spread widely from each of the search's usual starting structures that settled in PBEsol, whose conduction band lies too low. So four distorted starting structures were relaxed again at a k-point where that band lies 0.30 eV higher. None gave a settled structure with those electrons localised in the gap. A DX centre isn't ruled out.", "By this method an electron also traps itself in the perfect crystal, by 0.30 eV, so no more than the rest of its depth binds it to the defect.", "O₂ is taken as no richer than at 1000 K and 1 bar, and all else is at 0 K. With the Fermi level less than 2.88 eV above the valence-band top its energy is below zero, so it would form until it had pushed the Fermi level back."], "on_the_method": {"known_error": "Twenty donors' levels were 0.15 eV from measured ones on average, but the seven deeper than 0.1 eV were 0.4 off and the worst 1.4; formation energies were 0.5 eV off for Schottky and Frenkel pairs, nearly all in halides, and a like calculation of neutral oxygen vacancies was 0.8 eV off."}}, "run_times": {"this_property": ["Our DFT code, r²SCAN single point (12 atoms, 4×4×4 k-mesh): 8 s on 4 vCPUs (Intel Xeon Platinum 8488C).", "Our DFT code, HSE06 single point (12 atoms, 4×4×4 k-mesh): 18 s on 16 vCPUs (Intel Xeon).", "Our DFT code, r²SCAN single point with band energies (12 atoms, 5×5×5 k-mesh, bands at 4 k-points): 8 s on 4 vCPUs (Intel Xeon).", "Our DFT code, r²SCAN DFPT Γ-point phonons, permittivity and Born charges with their ground state (12 atoms, 5×5×5 k-mesh, further k-points of its own for the field's response): 21 s on 16 vCPUs (AMD EPYC).", "pydefect, finite-size charge corrections, 13 runs: 1 to 2 s each on 4 vCPUs, summing to 25 s.", "Its runs, timed or not, include those on the perfect crystal, and any on an element, but not those behind its hull of competing phases."]}}